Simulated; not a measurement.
{"formula": "Bi2O3", "space_group": "P2_1/c", "property": "Bader charges", "method": {"name": "r²SCAN, with Bader's analysis of the density", "program": "our DFT code", "known_error": "In our tests on over 100 crystals, our DFT code's and VASP's mean charges of an element differed by 0.01 e in the median, and by about 0.3 e at most, in perchlorates, where our DFT code's match a calculation with all the electrons."}, "notes": ["A Bader charge is not an oxidation state: in a salt it's usually smaller, and in an alloy it also counts how the atoms share the space.", "Our own script averages the atoms' charges, and gives any maximum of the density on a bond between two like atoms of a non-metal or metalloid to those atoms.", "The values leave out spin–orbit coupling.", "The remaining notes are on the crystal's structure and ground state.", "With spin–orbit coupling a gap in r²SCAN is usually too narrow, so it needn't be nearer the real one than the gap without."], "caution": "The crystal's structure or ground state is in some doubt; see the notes after the results.", "values": {"mean_charges_e": {"Bi": 1.87, "O": -1.24}, "mean_basin_volumes_Å3": {"Bi": 20.7, "O": 14.3}}, "structure": {"cell": {"a": 9.309, "b": 7.342, "c": 10.114, "beta": 102.54}, "sites": [["Bi", "4e", 0.073, 0.1275, 0.1643], ["Bi", "4e", 0.2103, 0.5943, 0.0732], ["Bi", "4e", 0.2909, 0.1152, 0.9335], ["Bi", "4e", 0.4149, 0.5958, 0.8189], ["O", "4e", 0.0712, 0.1324, 0.825], ["O", "4e", 0.2163, 0.5614, 0.5748], ["O", "4e", 0.2217, 0.0466, 0.3434], ["O", "4e", 0.2683, 0.1966, 0.6136], ["O", "4e", 0.3068, 0.6419, 0.2838], ["O", "4e", 0.4187, 0.6481, 0.0304]], "relaxed_in": "r²SCAN", "starting_structure": "a calculated one from the Materials Project"}, "ground_state": {"method": "r²SCAN", "program": "our DFT code", "energy_above_hull_meV_per_atom": 10, "magnetic_order": "none"}, "notes_on_the_results": {"notes": ["The remaining notes are on the crystal's structure and ground state.", "The crystal lies 10 meV per atom above another structure of this formula, a measured one (COD 1526458) in space group P2_1/c too but with its atoms arranged differently.", "The ground state's band edges weren't searched for again with spin–orbit coupling, so its gap with that may be too wide.", "Without spin–orbit coupling, a wide gap in r²SCAN of an oxide of Bi is typically within about 10% of the measured edge of absorption."]}, "run_times": {"this_property": ["Our DFT code, r²SCAN single point with Bader charges (40 atoms, 60 k-points): 29 s on 16 vCPUs (AMD EPYC)."]}}